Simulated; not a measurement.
{"formula": "RbHgF", "space_group": "P4/nmm", "property": "relaxed structure and formation energy", "method": {"name": "r²SCAN+rVV10", "program": "our DFT code"}, "notes": ["A learned potential took the relaxation's first steps, and DFT finished it. No distortion of lower symmetry was looked for, except any that an order of spins or orbitals brings, so the crystal may be unstable against one.", "The values with spin–orbit coupling rest on a further run, with no atom moved. All the others leave it out. In our tests on six compounds, our DFT code and VASP differed by 0.01 eV per atom on average in the coupling's effect on the formation energy.", "The hull is built from a list of measured and predicted phases of these elements, in the same method. Most of those were relaxed by a learned potential and then loosely by DFT, which in a few left the potential's cell as it was.", "The formation energy is relative to bcc Rb, solid Hg and F₂ molecules.", "Our list of phases has no other structure of this formula, so none was compared.", "The gap in r²SCAN+rVV10 is typically 20 to 30% too narrow, by our tests.", "With spin–orbit coupling a gap in r²SCAN+rVV10 is usually too narrow, so it needn't be nearer the real one than the gap without."], "values": {"formation_energy_eV_per_atom": -1.843, "energy_above_hull_meV_per_atom": 102, "cohesive_energy_eV_per_atom": 2.66, "band_gap_eV": 1.42, "gap_is_direct": false, "least_direct_gap_eV": 1.83, "density_g_per_cm3": 6.73, "volume_Å3_per_atom": 25.07, "magnetic_order": "none", "formation_energy_with_spin_orbit_eV_per_atom": -1.824, "band_gap_with_spin_orbit_eV": 1.3, "least_direct_gap_with_spin_orbit_eV": 1.69, "dimensions_of_bonding": 3, "is_polar": false, "nearest_neighbours_Å": {"Rb–F": 2.74, "Hg–F": 2.88}, "neighbours": {"Rb": "5 F (1 at 2.74 and 4 at 2.76 Å) [RbF₅ square pyramid]", "Hg": "1 F at 2.88 Å and 4 Hg at 3.18 Å", "F": "5 Rb (1 at 2.74 and 4 at 2.76 Å) and 1 Hg at 2.88 Å [FRb₅ square pyramid]"}, "shortest_distances_of_other_pairs_Å": {"Rb–Hg": 3.87, "Rb–Rb": 3.89}, "lowest_mixture_of_other_formulas": [{"formula": "RbF", "space_group": "Fm-3m", "share_of_atoms": 0.667, "formation_energy_eV_per_atom": -2.916, "structure_is_from": "the Materials Project"}, {"formula": "Hg", "share_of_atoms": 0.333}], "energy_above_that_mixture_meV_per_atom": 102}, "structure": {"origin_choice": 2, "cell": {"a": 3.894, "c": 9.923}, "sites": [["Rb", "2c", 0.25, 0.25, 0.1461], ["Hg", "2c", 0.25, 0.25, 0.5802], ["F", "2c", 0.25, 0.25, 0.8701]], "relaxed_in": "r²SCAN+rVV10", "before_relaxation": {"source": "a calculated one from the Alexandria database", "space_group": "P4/nmm", "origin_choice": 2, "cell": {"a": 3.971, "c": 11.411}, "sites": [["Rb", "2c", 0.25, 0.25, 0.128], ["Hg", "2c", 0.25, 0.25, 0.5901], ["F", "2c", 0.25, 0.25, 0.8807]]}}, "notes_on_the_results": {"notes": ["The crystal's strongest bonds, judged by their lengths, formed layers before its relaxation, and now form a three-dimensional network. A bond that joins them, Hg–F, has shortened from 3.32 to 2.88 Å.", "No moments survive from a start with parallel spins.", "The band gap is indirect, from a point near k = (0.22, 0.22, 0) to M. The least direct gap lies at M. Here k is in the reciprocal axes of the conventional cell."], "on_the_method": {"known_error": "On compounds with a large volume per atom in our tests, it missed measured formation enthalpies by 0.06 eV per atom and volumes by 1.7% on average. Its competing phases and elements may have used any of our builds. Put on one zero, their energies agreed within 0.13 meV per atom in nine of ten, but about one magnetic run in fifty ended in another state."}}, "run_times": {"relaxation_and_ground_state": ["The learned potential PET-MAD, first guess at the structure, which DFT may not use (6 atoms): 11 s on 4 vCPUs (Intel Xeon).", "Our DFT code, r²SCAN+rVV10 single point, 2 runs (6 atoms): 3 s (36 k-points) and 11 s (64 k-points, spin-polarised) on 4 vCPUs (Intel Xeon).", "Our DFT code, r²SCAN+rVV10 relaxation, 2 runs (6 atoms): 21 s (64 k-points, 7 steps) and 23 s (256 k-points, 6 steps) on 4 vCPUs (Intel Xeon).", "Our DFT code, r²SCAN+rVV10 single point with band energies, 6 runs (6 atoms, 64 k-points): from 4 s (bands at 6 k-points) to 22 s (bands at 63 k-points) on 4 vCPUs (Intel Xeon), summing to 45 s.", "Our DFT code, r²SCAN+rVV10+SOC single point with band energies (6 atoms, 36 k-points, bands at 13 k-points): 7 s on 4 vCPUs (Intel Xeon).", "Our DFT code, r²SCAN+rVV10+SOC single point with band energies (6 atoms, 36 k-points, with a search for the band edges over many further k-points): 6 s on 16 vCPUs (Intel Xeon).", "Together these used 9.7 vCPU-minutes."]}}